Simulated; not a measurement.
{"material": "amorphous SiO₂/largely crystalline HfO₂ with an oxide layer of Pa", "family": "dipole layers between amorphous silica and largely crystalline hafnia", "design": {"dopant": "Pa", "codopant": null, "share": 50}, "added_cations_1e14_per_cm2": {"Pa": 7.26}, "method": "Learned potentials made this structure. NEP89 quenched the two films, and PET-MAD relaxed them, and then, with every mass set to 25 u, melted the middle of the stack at 5000 K, held it at 3200 K for 4.5 ps, cooled it to 1400 K in 9 ps and then to 100 K, and relaxed it. r²SCAN at 500 eV (PAW, Γ point, dipole correction) then relaxed it for up to 12 steps, towards 0.12 eV/Å. Atoms tagged 0 stayed where the potentials put them, and those tagged 2 moved as one body. The undoped stacks' and crystalline oxides' values were calculated beforehand in the DFT code, with the same PAW files. A threshold shift is the vacuum step of a blank, which is the same stack with a layer of HfO₂, less this stack's.", "check_against_measurements": "This method missed its check: for six elements, differences between mean shifts were 0.32 V off, where 0.25 was allowed and predicting no change gives 0.44. That supports a large change's direction, and not its size. The other quantities are unchecked. No measured shift was compared for Pa.", "limits": "There is no silicon channel, gate metal or fixed charge, and the layer was put at the interface by hand. The potentials have no explicit long-range electrostatics. PET-MAD's energies favour large dipoles more than r²SCAN's do, so it probably exaggerates differences between layers. The slab's free faces can set its gap. The melt's height is fixed by an assumed volume for each oxide, which the added thickness mostly repeats.", "note": "This is one small glass. Its step scatters from glass to glass by 0.6 to 1.2 V, depending on the layer, so only the mean of many is a prediction. A state's shares are as the DFT code divides it among the atoms, and another division would give other shares.", "zero_of_the_shifts": "The blank only adds HfO₂ to HfO₂, which should shift nothing, yet its vacuum step lies 0.26 ± 0.05 V from that of the stack with no layer, for an unknown cause. So the zero of these shifts is unsure by about that much, and those from the blank were mostly more negative than the measured ones.", "threshold_shift_of_all_cells_V": {"mean": -0.263, "standard_error": 0.056, "cells": 127, "mean_from_the_stack_with_no_layer": 0.001}, "r2SCAN": {"vacuum_step_hafnia_less_silica_eV": -1.771, "slab_gap_eV": 2.528, "highest_filled_state_shares": {"Si": 0.01, "O": 0.91, "Hf": 0.02, "Pa": 0.06}, "lowest_empty_state_shares": {"Si": 0.0, "O": 0.1, "Hf": 0.01, "Pa": 0.88}, "threshold_shift_V": 0.379, "largest_force_left_eV_per_angstrom": 0.078, "dopants": {"Pa": {"effective_coordination_number": 5.14, "oxygen_bond_angstrom": 2.17, "share_of_its_oxygens_on_Si": 0.21, "share_of_its_oxygens_on_Hf": 0.62}}, "Si_O_Si_bridges": 44, "oxygens_on_one_Si": 8, "O_O_bonds": 0}, "structure_from_the_learned_potentials": {"cell_angstrom": [10.5, 10.5, 30.0], "elements": "Si O O O O O O O O O Si Si O Si O O O O O Si O O Si Si Si O O Si O O O O O Si Si Si Si O O O Si O Si O O Si O Si O O O O O O O Si Si O O Si O Si Si O O Si O O O O O Si Hf Hf O Hf Hf O O O Hf O Hf O O O O O O O O O O O Hf Hf O O O O O O O O O O O Hf O O O Hf O Hf Hf O Hf O O Hf O Hf Hf O O Hf O O Hf O O Hf Hf O Hf O O O Hf O Hf O O Hf Pa O Pa O O O O Pa O O O Pa Pa O Pa O O O Pa O O O Pa O O O O O", "tags": "0100100000001111101000011001101000111101010101101010101100100110000111101112121222122222222111221122211212211212121112121222111221112121111212211111111111111111111111111111", "positions_angstrom": [[1.001, 0.464, 6.371], [0.784, 9.319, 10.322], [0.733, 9.462, 5.744], [10.414, 1.648, 6.03], [2.554, 8.384, 12.221], [9.079, 9.995, 8.708], [3.467, 5.588, 7.583], [7.79, 6.24, 5.383], [2.524, 7.428, 5.758], [0.857, 7.606, 7.696], [3.625, 1.691, 6.835], [9.263, 5.832, 5.966], [0.864, 10.226, 12.905], [3.989, 8.26, 12.988], [6.05, 1.345, 12.272], [7.124, 3.896, 12.191], [7.377, 6.576, 11.794], [1.061, 4.887, 7.932], [10.381, 7.874, 12.355], [0.24, 6.236, 8.326], [2.949, 3.075, 7.321], [9.174, 3.035, 8.062], [0.988, 7.881, 6.093], [7.93, 5.078, 11.44], [3.652, 3.115, 10.56], [4.939, 6.402, 5.435], [7.831, 2.153, 6.005], [0.86, 2.326, 11.073], [0.202, 6.306, 9.933], [4.55, 7.909, 7.515], [4.896, 2.354, 9.852], [6.599, 3.22, 8.062], [0.977, 0.293, 7.977], [2.572, 4.368, 8.196], [7.343, 2.288, 11.894], [0.094, 10.422, 9.325], [0.313, 5.226, 11.151], [7.278, 8.95, 10.546], [10.41, 6.859, 5.373], [8.623, 6.989, 17.351], [3.802, 6.824, 6.55], [7.781, 2.303, 10.304], [9.294, 2.764, 6.439], [7.957, 4.808, 9.83], [5.089, 1.95, 6.167], [6.398, 7.668, 11.053], [3.068, 4.345, 9.7], [7.906, 3.385, 9.04], [8.45, 1.688, 12.924], [3.947, 0.714, 8.068], [1.395, 1.525, 17.788], [9.305, 6.053, 7.59], [10.463, 1.21, 10.315], [6.349, 5.993, 7.545], [0.328, 3.742, 10.484], [4.617, 0.544, 12.339], [7.565, 9.588, 9.039], [6.233, 4.165, 5.608], [9.433, 5.239, 12.025], [6.339, 5.727, 5.938], [6.504, 0.295, 8.813], [4.985, 0.786, 9.35], [1.027, 8.923, 11.918], [2.498, 0.951, 5.923], [7.126, 8.416, 8.02], [6.422, 2.822, 6.476], [9.533, 4.225, 5.713], [2.167, 2.984, 15.287], [5.711, 6.991, 9.773], [3.456, 1.414, 13.074], [4.497, 0.026, 10.738], [5.906, 7.376, 8.25], [1.745, 4.594, 16.674], [0.207, 5.839, 19.284], [5.159, 7.763, 12.015], [8.777, 7.125, 24.198], [3.158, 0.526, 18.325], [1.773, 8.38, 22.614], [3.484, 9.394, 20.958], [1.777, 0.405, 22.808], [3.526, 9.792, 23.098], [5.276, 8.38, 22.616], [8.847, 9.231, 20.023], [0.029, 5.976, 24.622], [3.526, 3.169, 24.569], [8.776, 5.653, 22.812], [0.026, 8.415, 24.57], [5.274, 3.129, 22.612], [7.022, 3.168, 24.568], [7.026, 8.418, 24.573], [3.527, 0.729, 24.622], [0.934, 2.501, 12.704], [3.072, 1.717, 19.963], [4.569, 4.454, 14.896], [3.526, 4.54, 23.097], [0.026, 9.79, 23.1], [6.337, 2.147, 14.847], [4.872, 7.002, 19.863], [0.027, 3.167, 24.567], [7.025, 0.728, 24.627], [1.777, 3.13, 22.612], [7.1, 9.752, 21.067], [0.066, 4.523, 20.994], [3.527, 5.978, 24.625], [5.022, 0.177, 19.25], [8.775, 8.38, 22.616], [5.278, 0.404, 22.808], [1.646, 3.029, 20.45], [1.726, 4.282, 18.876], [5.275, 5.654, 22.809], [10.091, 7.635, 19.845], [7.026, 9.791, 23.102], [10.329, 2.198, 19.91], [1.778, 7.125, 24.196], [3.724, 5.539, 19.33], [6.656, 4.909, 16.515], [8.663, 5.138, 16.737], [8.775, 0.404, 22.813], [7.475, 1.894, 19.914], [5.277, 1.876, 24.196], [7.157, 8.587, 18.969], [8.776, 1.876, 24.197], [5.276, 7.126, 24.198], [7.024, 5.979, 24.622], [8.033, 9.303, 13.344], [5.441, 8.881, 20.239], [4.168, 1.536, 16.922], [0.027, 0.728, 24.623], [1.777, 1.877, 24.196], [0.486, 7.844, 15.01], [0.118, 9.813, 20.985], [1.693, 8.601, 20.444], [7.025, 4.541, 23.097], [2.025, 9.318, 18.564], [0.027, 4.541, 23.097], [10.026, 0.963, 15.538], [5.17, 3.566, 18.772], [3.487, 4.232, 20.91], [8.708, 3.43, 20.473], [1.779, 5.655, 22.806], [5.15, 6.363, 15.679], [3.522, 8.419, 24.568], [8.775, 3.13, 22.614], [7.138, 8.39, 16.937], [7.867, 0.52, 14.659], [9.533, 10.078, 18.298], [5.504, 2.348, 20.361], [7.961, 2.429, 17.041], [9.141, 5.675, 14.869], [0.715, 6.273, 17.392], [3.641, 5.319, 17.289], [5.621, 2.956, 16.506], [2.075, 6.667, 19.924], [4.595, 9.745, 13.342], [4.079, 3.801, 11.95], [0.351, 8.789, 16.676], [1.592, 1.103, 14.321], [2.402, 2.075, 10.601], [9.873, 1.82, 17.612], [10.334, 3.782, 16.703], [6.9, 4.154, 20.995], [1.852, 5.534, 14.949], [8.921, 7.498, 13.922], [6.868, 7.263, 15.082], [8.886, 9.014, 15.76], [3.984, 7.157, 14.185], [2.884, 4.512, 13.548], [1.574, 5.404, 12.114], [9.036, 4.638, 18.864], [5.266, 7.706, 17.084], [1.908, 10.07, 15.822], [6.759, 10.275, 16.201]]}, "structure_after_r2SCAN": {"cell_angstrom": [10.5, 10.5, 30.0], "elements": "Si O O O O O O O O O Si Si O Si O O O O O Si O O Si Si Si O O Si O O O O O Si Si Si Si O O O Si O Si O O Si O Si O O O O O O O Si Si O O Si O Si Si O O Si O O O O O Si Hf Hf O Hf Hf O O O Hf O Hf O O O O O O O O O O O Hf Hf O O O O O O O O O O O Hf O O O Hf O Hf Hf O Hf O O Hf O Hf Hf O O Hf O O Hf O O Hf Hf O Hf O O O Hf O Hf O O Hf Pa O Pa O O O O Pa O O O Pa Pa O Pa O O O Pa O O O Pa O O O O O", "tags": "0100100000001111101000011001101000111101010101101010101100100110000111101112121222122222222111221122211212211212121112121222111221112121111212211111111111111111111111111111", "positions_angstrom": [[1.001, 0.464, 6.371], [0.821, 9.353, 10.293], [0.733, 9.462, 5.744], [10.414, 1.648, 6.03], [2.601, 8.422, 12.156], [9.079, 9.995, 8.708], [3.467, 5.588, 7.583], [7.79, 6.24, 5.383], [2.524, 7.428, 5.758], [0.857, 7.606, 7.696], [3.625, 1.691, 6.835], [9.263, 5.832, 5.966], [0.948, 10.279, 12.87], [4.029, 8.321, 12.923], [6.107, 1.354, 12.315], [7.141, 3.917, 12.158], [7.414, 6.593, 11.806], [1.061, 4.887, 7.932], [10.429, 7.914, 12.304], [0.24, 6.236, 8.326], [2.949, 3.075, 7.321], [9.174, 3.035, 8.062], [0.988, 7.881, 6.093], [7.972, 5.099, 11.43], [3.642, 3.118, 10.56], [4.939, 6.402, 5.435], [7.831, 2.153, 6.005], [0.848, 2.336, 11.004], [0.193, 6.33, 9.93], [4.55, 7.909, 7.515], [4.897, 2.353, 9.876], [6.599, 3.22, 8.062], [0.977, 0.293, 7.977], [2.572, 4.368, 8.196], [7.353, 2.322, 11.821], [0.086, 10.428, 9.302], [0.333, 5.242, 11.13], [7.309, 8.954, 10.539], [10.41, 6.859, 5.373], [8.859, 7.332, 17.026], [3.802, 6.824, 6.55], [7.732, 2.287, 10.244], [9.294, 2.764, 6.439], [7.991, 4.81, 9.83], [5.089, 1.95, 6.167], [6.445, 7.671, 11.033], [3.076, 4.349, 9.698], [7.906, 3.385, 9.04], [8.582, 1.708, 12.666], [3.947, 0.714, 8.068], [1.559, 2.037, 17.536], [9.305, 6.053, 7.59], [10.438, 1.23, 10.266], [6.349, 5.993, 7.545], [0.334, 3.767, 10.447], [4.661, 0.557, 12.306], [7.565, 9.588, 9.039], [6.233, 4.165, 5.608], [9.469, 5.258, 12.025], [6.339, 5.727, 5.938], [6.504, 0.295, 8.813], [4.996, 0.796, 9.333], [1.067, 8.975, 11.881], [2.498, 0.951, 5.923], [7.126, 8.416, 8.02], [6.422, 2.822, 6.476], [9.533, 4.225, 5.713], [2.256, 3.28, 15.042], [5.755, 6.965, 9.774], [3.47, 1.409, 12.99], [4.549, 0.021, 10.731], [5.906, 7.376, 8.25], [1.892, 4.734, 16.56], [0.374, 6.196, 19.169], [5.192, 7.812, 11.965], [8.882, 7.542, 23.987], [3.271, 0.872, 18.066], [1.878, 8.796, 22.402], [3.595, 9.787, 20.774], [1.881, 0.822, 22.597], [3.631, 10.208, 22.886], [5.381, 8.796, 22.404], [8.943, 9.58, 19.846], [0.134, 6.392, 24.41], [3.631, 3.586, 24.358], [8.881, 6.07, 22.601], [0.131, 8.832, 24.359], [5.379, 3.546, 22.401], [7.127, 3.584, 24.357], [7.13, 8.835, 24.362], [3.632, 1.145, 24.411], [0.897, 2.488, 12.628], [3.197, 2.079, 19.734], [4.748, 4.608, 14.898], [3.631, 4.957, 22.886], [0.131, 10.207, 22.889], [6.813, 2.439, 14.73], [4.983, 7.36, 19.685], [0.132, 3.584, 24.355], [7.13, 1.145, 24.416], [1.881, 3.547, 22.401], [7.192, 10.142, 20.84], [0.192, 4.853, 20.805], [3.632, 6.395, 24.413], [5.07, 0.413, 18.928], [8.88, 8.797, 22.404], [5.383, 0.821, 22.597], [1.738, 3.338, 20.245], [1.899, 4.644, 18.751], [5.38, 6.071, 22.598], [10.267, 8.044, 19.529], [7.13, 10.207, 22.891], [10.384, 2.602, 19.621], [1.882, 7.542, 23.984], [3.829, 5.922, 19.158], [6.663, 5.273, 16.534], [8.695, 5.344, 16.681], [8.88, 0.82, 22.602], [7.464, 2.315, 19.823], [5.382, 2.292, 23.985], [7.315, 8.83, 18.796], [8.881, 2.293, 23.986], [5.38, 7.542, 23.987], [7.129, 6.396, 24.411], [8.036, 9.348, 13.192], [5.547, 9.255, 20.005], [4.271, 1.885, 16.644], [0.132, 1.145, 24.412], [1.882, 2.294, 23.984], [0.466, 7.866, 14.938], [0.219, 10.196, 20.78], [1.818, 8.997, 20.25], [7.13, 4.958, 22.886], [2.108, 9.702, 18.386], [0.132, 4.958, 22.885], [10.031, 1.439, 15.318], [5.238, 3.895, 18.556], [3.676, 4.543, 20.715], [8.766, 3.829, 20.271], [1.884, 6.072, 22.594], [5.226, 6.613, 15.695], [3.627, 8.836, 24.356], [8.88, 3.546, 22.402], [7.241, 8.722, 16.761], [8.025, 0.606, 14.39], [9.58, 10.43, 18.116], [5.518, 2.866, 20.244], [8.099, 3.1, 17.113], [9.03, 5.707, 14.756], [0.936, 6.593, 17.298], [3.726, 5.73, 17.144], [5.864, 3.208, 16.311], [2.217, 7.038, 19.824], [4.641, 9.777, 13.333], [4.069, 3.818, 11.952], [0.399, 8.763, 16.637], [1.632, 1.264, 14.218], [2.394, 2.075, 10.555], [9.991, 2.085, 17.405], [10.45, 4.131, 16.704], [6.969, 4.593, 20.786], [1.975, 5.768, 14.905], [8.966, 7.575, 13.871], [6.93, 7.51, 15.01], [9.042, 9.328, 15.522], [4.028, 7.194, 14.096], [3.04, 4.808, 13.503], [1.621, 5.443, 12.06], [9.095, 5.192, 18.812], [5.354, 8.093, 16.959], [1.761, 10.256, 15.752], [6.904, 10.599, 16.067]]}, "run_times": ["melt and quench of 2 cells with the learned potential PET-MAD, 64 runs (172 atoms): 2,159 to 5,336 s each on 4 vCPUs (AMD EPYC, Intel Xeon).", "r²SCAN relaxation, 128 runs (172 atoms): 265 to 5,356 s each on 16 vCPUs (AMD EPYC, Intel Xeon).", "HSE06 single point, 4 runs (172 atoms): 489 to 1,378 s each on 16 vCPUs (AMD EPYC, Intel Xeon)."]}